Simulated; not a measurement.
{"formula": "BaRuO4F", "space_group": "P-1", "property": "surface energy and band edges", "of": {"face": "(0 2 1)", "termination": "O, with O at 0.10 Å, O at 0.21 Å, O at 0.31 Å and BaRuF at 1.05 Å beneath it as cut"}, "method": {"name": "r²SCAN on a slab, with HSE06 for the band edges that are marked so", "program": "dft", "known_error": "Magnets with a gap are untested, and on ten faces of other crystals ionisation energies were on average 0.8 eV too low in r²SCAN and 0.4 eV off in HSE06, and up to 1.7 and 1.1 too low."}, "notes": ["The slab was started in the crystal's magnetic order, and no other was tried at the face.", "The band edges given are the crystal's own.", "The surface stress is rough: in our test on one face of a metal, it went from 0.8 to 1.9 N/m with the mesh and the thickness.", "The moments are sizes, for each element's outermost atoms, however deep those lie. Each is within a sphere whose radius is about 0.4 of its atom's shortest bond, so a change in that bond at the face changes the value by that alone.", "The cut breaks 12.3 Ba–O (2.85 to 3.14 Å) bonds per nm², for the two new faces together.", "The slab's atoms weren't shaken in DFT, so any distortion that orders the orbitals at the face may have been missed. In our tests with a U on six faces whose ions have a choice of orbitals, shaking lowered two surface energies, by 12 and 23%.", "The slab is bare and stoichiometric. A learned potential (PET-OMat) chose its cut and starting positions, from which r²SCAN relaxed it, with its middle held. A reconstruction may have been missed.", "The remaining notes are on the crystal's structure and ground state.", "r²SCAN can choose the wrong magnetic order, or give one to a crystal that really has none."], "caution": "Some of these results are doubtful; see the notes after them.", "structure": {"cell": {"a": 4.775, "b": 7.146, "c": 7.77, "alpha": 67.47, "beta": 72.45, "gamma": 89.09}, "sites": [["Ba", "2i", 0.139, 0.3549, 0.2461], ["Ru", "2i", 0.3763, 0.1466, 0.7379], ["O", "2i", 0.1098, 0.944, 0.8408], ["O", "2i", 0.2248, 0.3514, 0.6], ["O", "2i", 0.3171, 0.9177, 0.4096], ["O", "2i", 0.4975, 0.7783, 0.1119], ["F", "2i", 0.3026, 0.5779, 0.8749]], "relaxed_in": "r²SCAN", "starting_structure": "a calculated one from the Alexandria database", "slab": {"atoms": 84, "thickness_A": 21.3, "surface_cell": {"a": 4.78, "b": 13.66, "gamma": 90.8}}}, "values": {"surface_energy_J_per_m2": 0.17, "ionisation_energy_eV": 5.71, "electron_affinity_eV": 5.4, "ionisation_energy_hse06_eV": 7.54, "electron_affinity_hse06_eV": 5.88, "work_function_eV": 5.53, "gap_at_face_eV": 0.0, "tensile_surface_stress_averaged_over_directions_N_per_m": -0.1, "outer_atoms_move_out_from_slab_middle_A": {"O": 0.08}, "moment_within_spheres_of_topmost_atoms_μB": {"Ru": 0.29}, "their_moment_within_spheres_in_the_crystal_μB": {"Ru": 0.36}}, "ground_state": {"method": "r²SCAN", "program": "dft", "energy_above_hull_meV_per_atom": 71, "magnetic_order": "antiferromagnetic", "kind_of_order_is_decided_in_this_method": false}, "notes_on_the_results": {"notes": ["The slab has next to no gap. That may be because its faces have states of their own, but also because its d or f electrons have filled other orbitals than in the crystal, so all its values are doubtful.", "HSE06 was run on a mesh that is coarse for a slab with no gap, so its band edges are less sure.", "HSE06 changes the step in potential across the face by 0.8 eV, far more than usual, so its band edges are less sure.", "The remaining notes are on the crystal's structure and ground state.", "The crystal's relaxation began in space group C2/m with 14 atoms in the primitive cell, and didn't keep that symmetry.", "The magnetic order is undecided, since the lowest states are too close to rank with confidence.", "The pattern of the opposed spins is in doubt, since the order that was lowest in rougher runs seems to lack a change of structure by which the ground state gained. The gap depends on the order: in r²SCAN and on the same k-points, another state, with a net moment of 1.0 μB per formula unit, has a gap that is 0.06 eV narrower.", "Without a U, the gap in r²SCAN of a compound with moments on an open d shell can be several times too narrow.", "The ground state leaves out spin–orbit coupling, which is strong on Ru, and can change or remove the moments, and with them the order and any gap."]}, "run_times": {"this_property": ["The learned potential PET-OMat, first guess at the structure, which DFT may not use (28 atoms): 16 s on 4 vCPUs (Intel Xeon).", "The learned potential PET-OMat, screening and relaxations of candidate slabs, 4 runs: from 82 s (at most 96 atoms, 1 face) to 13 min (at most 96 atoms, 12 faces) on 16 vCPUs, summing to 22 min.", "r²SCAN relaxation in a fixed cell, 11 runs (spin-polarised, cell with vacuum): from 52 s (28 atoms, 20 k-points, 8 steps) to 14 min (84 atoms, 24 k-points, 5 steps) on 16 vCPUs, summing to 49 min.", "r²SCAN single point, 16 runs (spin-polarised): from 21 s (28 atoms, 12 k-points, cell with vacuum) to 11 min (84 atoms, 48 k-points, cell with vacuum) on 16 vCPUs, summing to 58 min.", "r²SCAN single point with band energies, 5 runs (spin-polarised): from 11 s (14 atoms, 96 k-points, bands at 1 k-point) to 18 min (84 atoms, 48 k-points, bands at 22 k-points, cell with vacuum) on 16 vCPUs, summing to 49 min.", "r²SCAN single point with band energies (14 atoms, 45 k-points, bands at 1 k-point, spin-polarised): 24 s on 4 vCPUs (AMD EPYC).", "HSE06 single point with band energies (14 atoms, 45 k-points, bands at 4 k-points, spin-polarised): 44 s on 16 vCPUs (AMD EPYC).", "HSE06 single point, 4 runs (spin-polarised, cell with vacuum): from 3.5 min (28 atoms, 12 k-points) to 17 min (56 atoms, 10 k-points) on 16 vCPUs, summing to 31 min.", "Together these used 56 vCPU-hours.", "These runs were for 4 cuts of its faces together."]}}